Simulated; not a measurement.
{"formula": "FeO", "space_group": "C2/c", "property": "dielectric response", "method": {"name": "r²SCAN+U (U = 2.5 eV on Fe) finite displacements for the vibrations and the Born charges, by forces and Berry phases, and HSE06 perturbation theory for the electronic permittivity, at 0 K, in its magnetic order and averaged over that order's domains", "program": "dft", "known_error": "In our tests of this method on magnetic insulators in which HSE06 gave a value, most of them with a U, the electronic permittivity was typically 5% from the measured one (12 crystals, whose mean errors reached 10%), and the static one typically 7% (15, many measured at room temperature, whose mean errors reached 21%)."}, "notes": ["Perturbation theory here doesn't take r²SCAN with spin, so the electronic permittivity is HSE06's, on the same structure.", "The indices and the reflectance, at normal incidence, hold well below the gap and above the vibrations, and the polarisability is by Clausius and Mossotti's relation. A single permittivity is a mean over directions, and the single index and the reflectance follow from the mean electronic permittivity. The principal indices are listed lowest first, and the birefringence is their spread.", "Tensors have x along a and y in the plane of a and b, and a Born tensor is that of the atom at its site's listed position, with a row for each direction of the field.", "The listed frequencies are harmonic, at Γ and transverse, with each degenerate set given once. Stability away from Γ wasn't calculated.", "The remaining notes are on the crystal's structure and ground state.", "In our tests on oxides, the gap in r²SCAN with a U missed measured ones by 0.5 eV on average, and was about as often too wide as too narrow.", "r²SCAN+U can choose the wrong magnetic order, or give one to a crystal that really has none.", "With a U, an order of the d orbitals can distort a crystal far more than it really does."], "caution": "The crystal's structure or ground state is in some doubt; see the notes after the results.", "values": {"static_permittivity": 15.4, "electronic_permittivity": 4.9, "ionic_permittivity": 10.5, "refractive_index": 2.21, "principal_refractive_indices": [2.186, 2.207, 2.246], "birefringence": 0.06, "reflectance_below_the_gap": 0.143, "electronic_polarisability_Å3_per_formula_unit": 2.78, "static_permittivity_tensor": [[15.3, 0, -2.0], [0, 15.3, 0], [-2.0, 0, 15.7]], "electronic_permittivity_tensor": [[4.78, 0, -0.04], [0, 4.87, 0], [-0.04, 0, 5.04]], "born_charges_e": [{"site": "Fe", "mean": 2.32, "tensor": [[2.22, 0.16, 0.1], [0.16, 2.42, 0.3], [0.09, 0.32, 2.33]]}, {"site": "O", "mean": -2.32, "tensor": [[-2.22, 0, -0.1], [0, -2.42, 0], [-0.09, 0, -2.33]]}], "infrared_active_frequencies_cm-1": [148, 153, 269, 284, 357, 372], "permittivity_that_each_adds": [0.31, 0.23, 4.18, 0.91, 2.34, 2.58], "other_optical_frequencies_cm-1": [267, 302, 522], "highest_polar_longitudinal_frequency_cm-1": 601}, "measured": ["The measured highest zone-centre phonon that isn't an LO mode is 320 cm⁻¹, at room temperature, by inelastic neutron scattering, for the crystal whose published structure has space group Fm-3m (quoted by Schrettle et al., arXiv:1203.1201, 2012).", "A measured frequency includes anharmonicity, which a harmonic one leaves out, and a mode that the measurement doesn't see can lie higher.", "Measured on FeO (rocksalt, Fm-3m): electronic permittivity 9.6 (nonstoichiometric Fe1-xO, infrared).", "Measured on FeO (Fm-3m): electronic permittivity 11.13 (298 K, IR reflectivity).", "Measured on FeO (rock salt, Fm-3m): highest zone-centre phonon 320 cm⁻¹ (inelastic neutron scattering).", "Measured on FeO (rock salt, Fm-3m): refractive index 2.23.", "Measured on FeO (wüstite, Fm-3m): refractive index 2.32 (at 589 nm).", "Measured on FeO (NaCl type, Fm-3m): static permittivity 14.2.", "Measured on FeO (Fm-3m): static permittivity 14.2 (288 K).", "Measured on FeO (B1 (NaCl), wüstite, Fm-3m): zone-centre LO phonon 530 cm⁻¹ (single crystal, 298 K, approximate value, slightly nonstoichiometric FeO1-x).", "Measured on FeO (rocksalt, Fm-3m): zone-centre LO phonon 15.8 THz, or 527 cm⁻¹ (nonstoichiometric Fe1-xO, neutron scattering)."], "structure": {"cell": {"a": 5.416, "b": 3.06, "c": 5.362, "beta": 112.07}, "sites": [["Fe", "4c", 0.25, 0.25, 0], ["O", "4e", 0, 0.2037, 0.25]], "relaxed_in": "r²SCAN+U (U = 2.5 eV on Fe)", "starting_structure": "a calculated one from the Materials Project"}, "ground_state": {"method": "r²SCAN+U", "program": "dft", "energy_above_hull_meV_per_atom": 10, "magnetic_order": "antiferromagnetic"}, "notes_on_the_results": {"notes": ["Of the 10.5 that the ions add to the mean permittivity, 4.18 comes from the vibration at 269 cm⁻¹ (kinetic energy 78% O and 22% Fe), 2.58 from that at 372 cm⁻¹ (75% O and 25% Fe) and 2.34 from that at 357 cm⁻¹ (57% O and 43% Fe). The lowest vibration that adds 0.1 or more is at 148 cm⁻¹ (97% Fe), and adds 0.31. The polar vibrations' mean frequency, weighted by what each adds and taken over inverse squares, is 285 cm⁻¹.", "The lowest optical vibration's kinetic energy is 97% Fe, and the highest one's 100% O.", "The structure's symmetry forbids piezoelectricity.", "For comparison, the crystal was relaxed again and calculated wholly in PBEsol, with a U of 3.5 eV on Fe. Its volume there is 1.3% smaller. That gives a mean electronic permittivity of 5.97 and a static one of 17.8, with the lowest vibration at 141 cm⁻¹. That relaxation, and any run in PBEsol with phonons or Berry phases, count in this record's times, but not in its values.", "The remaining notes are on the crystal's structure and ground state.", "The crystal's relaxation began in space group C2/m with 4 atoms in the primitive cell, and didn't keep that symmetry.", "The lowest calculated mixture of competing phases rests on the fitted energy of Fe, with which that metal's compounds are usually off by 0.1 eV for each of its atoms, and seldom by over 0.3. Alloys and other metal-rich compounds of Fe are left out in r²SCAN+U, and one of them might lower the mixture."]}, "run_times": {"this_property": ["r²SCAN+U finite-difference Γ-point phonons with their ground state (8 atoms, 180 k-points, spin-polarised): 7.6 min on 16 vCPUs (AMD EPYC).", "r²SCAN+U single point with Berry-phase polarisation, 13 runs (8 atoms, 360 k-points, spin-polarised): 56 s to 2.7 min each on 16 vCPUs (AMD EPYC), summing to 17 min.", "HSE06 single point (8 atoms, 54 k-points, spin-polarised): 5.0 min on 16 vCPUs (AMD EPYC).", "HSE06 DFPT permittivity and Born charges with their ground state (8 atoms, 54 k-points, spin-polarised): 20 min on 16 vCPUs (AMD EPYC).", "PBEsol+U single point, 4 runs (8 atoms, spin-polarised): from 5 s (60 k-points, light settings) to 9 s (120 k-points) on 4 vCPUs (AMD EPYC), summing to 28 s.", "PBEsol+U search for the lowest filling of the orbitals, 2 runs (8 atoms, 45 k-points, spin-polarised, light settings): 4 to 6 s each on 4 vCPUs (AMD EPYC).", "PBEsol+U relaxation, 2 runs (8 atoms, spin-polarised): 11 s (120 k-points, 8 steps) and 22 s (490 k-points, 2 steps) on 16 vCPUs (AMD EPYC).", "PBEsol+U single point with band energies (8 atoms, 490 k-points, bands at 217 k-points, spin-polarised): 12 s on 16 vCPUs (AMD EPYC).", "PBEsol+U single point with band energies, 2 runs (8 atoms, 490 k-points, spin-polarised): 16 s (bands at 16 k-points) and 16 s (bands at 11 k-points) on 4 vCPUs (AMD EPYC).", "PBEsol+U DFPT Γ-point phonons, permittivity and Born charges with their ground state (8 atoms, 180 k-points, 720-point k-mesh for the field's response in a reduced basis, 1,200-point k-mesh for the sum of the electric susceptibility, spin-polarised): 4.3 min on 16 vCPUs (AMD EPYC).", "Together these used 15 vCPU-hours."]}}